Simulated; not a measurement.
{"formula": "P2O3F4", "space_group": "Pcca", "property": "orbital make-up of the electronic states", "method": {"name": "r²SCAN+rVV10, with Löwdin's projections of the states", "program": "our DFT code", "known_error": "In our tests on 61 crystals, our DFT code and VASP agreed within 0.05 eV on a centre and 1 point on a share nine times in ten, but another choice of orbitals often changes a share by 10 to 60% of itself, and typically moves a centre by 0.1 eV, or by 0.3 for an early metal's d and 0.7 for a metal's p."}, "notes": ["Our DFT code projects the states on free atoms' orbitals, made orthogonal by Löwdin's method, and our own script averages over energy, so counts and shares are approximate.", "A shell's centre is the mean energy of the middle 80% of its filled states, over all its element's atoms, and its marks are the means around their 10% and 90% points. Its count includes its share of the bonds, so a formally empty shell has one too.", "What a shell has below the lowest energy that is counted, as in the 2s bands of N, O and F, is left out, so its count can be short.", "Energies are from the valence-band top, and states are counted down to −12 eV. A shell may have gaps between its marks, so its centre is a mean and needn't be a level. Weight in a distant band can pull a mark far out, and the centre too.", "The shares of the highest filled and the lowest empty state are means over any states that are degenerate with them. Those within 0.3 eV can differ, since a flatter band nearby can outweigh that state.", "The remaining notes are on the crystal's structure and ground state.", "In a crystal of molecules, the gap in r²SCAN+rVV10 was typically 35 to 45% narrower than by G₀W₀ in our tests."], "caution": "Some of these results are doubtful; see the notes after them.", "structure": {"cell": {"a": 12.048, "b": 6.379, "c": 6.247}, "sites": [["P", "8f", 0.1017, 0.1911, 0.1163], ["O", "4c", 0, 0.2742, 0.25], ["O", "8f", 0.1135, 0.0311, 0.5767], ["F", "8f", 0.0917, 0.3323, 0.9196], ["F", "8f", 0.1983, 0.2969, 0.2318]], "relaxed_in": "r²SCAN+rVV10", "starting_structure": "a measured one from the Crystallography Open Database"}, "values": {"filled_shells": {"P 3p": {"electrons_per_atom": 1.1, "centre_eV": -5.56, "lower_mark_eV": -9.8, "upper_mark_eV": -0.8}, "O 2p": {"electrons_per_atom": 5.0, "centre_eV": -2.28, "lower_mark_eV": -7.2, "upper_mark_eV": -0.3}, "F 2p": {"electrons_per_atom": 5.5, "centre_eV": -4.92, "lower_mark_eV": -7.6, "upper_mark_eV": -3.0}}, "shares_within_0.3_eV_of_the_valence_band_top_percent": {"O 2p": 89, "F 2p": 5, "P 3p": 4, "the rest": 2}, "shares_within_0.3_eV_of_the_conduction_band_bottom_percent": {"F 2p": 8, "O 2p": 7, "P 3p": 2, "the rest": 83}, "shares_of_the_highest_filled_state_percent": {"O 2p": 89, "F 2p": 5, "P 3p": 4, "the rest": 2}, "shares_of_the_lowest_empty_state_percent": {"F 2p": 8, "O 2p": 6, "the rest": 85}}, "ground_state": {"method": "r²SCAN+rVV10", "program": "our DFT code", "energy_above_hull_meV_per_atom": 2, "magnetic_order": "none"}, "notes_on_the_results": {"notes": ["The rest of the states lies in shells that aren't named, such as most elements' outer s, or in no orbital, as between the atoms. At the conduction-band bottom it is so large that the named shells are a poor description.", "The remaining notes are on the crystal's structure and ground state.", "Its volume ends 7% smaller than in the measured structure from which it began. The calculation leaves out thermal and zero-point expansion."]}, "run_times": {"this_property": ["Our DFT code, r²SCAN+rVV10 single point with density of states (36 atoms, 48 k-points, 405-point k-mesh for the density of states): 44 s on 16 vCPUs (AMD EPYC)."]}}